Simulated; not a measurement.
{"formula": "KUSiO5", "space_group": "C2/c", "property": "orbital make-up of the electronic states", "method": {"name": "r²SCAN+U (U = 1 eV on uranium), with Löwdin's projections of the states", "program": "dft", "known_error": "We haven't tested it with a U on an f shell, and without a U another choice of orbitals often changes a share by 10 to 60% of itself, and typically moves a centre by 0.1 eV, or by 0.3 for an early metal's d and 0.7 for a metal's p."}, "notes": ["The DFT code projects the states on free atoms' orbitals, made orthogonal by Löwdin's method, and our own script averages over energy, so counts and shares are approximate.", "A shell's centre is the mean energy of the middle 80% of its filled states, over all its element's atoms, and its marks are the means around their 10% and 90% points. Its count includes its share of the bonds, so a formally empty shell has one too.", "What a shell has below the lowest energy that is counted, as in the 2s bands of N, O and F, is left out, so its count can be short.", "Energies are from the valence-band top, and states are counted down to −12 eV, or −17 for K 3p. A shell may have gaps between its marks, so its centre is a mean and needn't be a level. Weight in a distant band can pull a mark far out, and the centre too.", "The U lowers the filled states of the shell that it acts on and raises the empty ones, so these figures depend on its size.", "In reality the 5f states of U are much changed by spin–orbit coupling and by correlation, which are left out, so their figures are only a rough guide.", "The shares of the highest filled and the lowest empty state are means over any states that are degenerate with them. Those within 0.3 eV can differ, since a flatter band nearby can outweigh that state.", "The rest of the states lies in shells that aren't named, such as most elements' outer s, or in no orbital, as between the atoms. Most metals' empty p shells aren't projected on, so their neighbours' counts and shares take in part of that weight.", "The d shell of U is wide enough to take in part of the neighbours' states, so its weight in the filled states can be too high.", "The remaining notes are on the crystal's structure and ground state.", "The ground state's moments on uranium are the spins alone, without the orbital moments that spin–orbit coupling brings. The real moments on uranium, and their order, may be quite different, or they may vanish.", "In our tests on UO₂, CeO₂ and CeF₃, the gap in r²SCAN+U was about 1 to 3 eV too narrow (against the measured gaps in Chen and Kaltsoyannis, J. Phys. Chem. C 126, 11426, 2022; Lukens et al., Chemical Science, 2023; and Itoh et al., Journal of Luminescence, 2009).", "With spin–orbit coupling a gap in r²SCAN+U is usually too narrow, so it needn't be nearer the real one than the gap without.", "r²SCAN+U can choose the wrong magnetic order, or give one to a crystal that really has none."], "caution": "The crystal's structure or ground state is in some doubt; see the notes after the results.", "values": {"filled_shells": {"K 3p": {"electrons_per_atom": 6.0, "centre_eV": -11.78, "lower_mark_eV": -11.8, "upper_mark_eV": -11.7}, "U 6d": {"electrons_per_atom": 1.6, "centre_eV": -3.96, "lower_mark_eV": -6.0, "upper_mark_eV": -2.4}, "U 5f": {"electrons_per_atom": 2.5, "centre_eV": -1.52, "lower_mark_eV": -3.9, "upper_mark_eV": 0.0}, "Si 3p": {"electrons_per_atom": 0.9, "centre_eV": -4.43, "lower_mark_eV": -5.3, "upper_mark_eV": -2.6}, "O 2p": {"electrons_per_atom": 4.9, "centre_eV": -2.9, "lower_mark_eV": -5.3, "upper_mark_eV": -1.3}}, "shares_within_0.3_eV_of_the_valence_band_top_percent": {"U 5f": 99, "O 2p": 1}, "shares_within_0.3_eV_of_the_conduction_band_bottom_percent": {"U 5f": 90, "O 2p": 5, "Si 3p": 1, "the rest": 3}, "shares_of_the_highest_filled_state_percent": {"U 5f": 98, "O 2p": 1, "the rest": 1}, "shares_of_the_lowest_empty_state_percent": {"U 5f": 89, "O 2p": 4, "Si 3p": 1, "the rest": 5}}, "structure": {"cell": {"a": 7.194, "b": 9.441, "c": 7.887, "beta": 115.3}, "sites": [["K", "4e", 0, 0.3375, 0.25], ["U", "4a", 0, 0, 0], ["Si", "4e", 0, 0.687, 0.25], ["O", "4e", 0, 0.0693, 0.25], ["O", "8f", 0.0836, 0.2117, 0.6271], ["O", "8f", 0.185, 0.4176, 0.8885]], "relaxed_in": "r²SCAN+U (U = 1 eV on uranium)", "starting_structure": "a calculated one from the Alexandria database"}, "ground_state": {"method": "r²SCAN+U", "program": "dft", "energy_above_hull_meV_per_atom": 42, "magnetic_order": "antiferromagnetic"}, "notes_on_the_results": {"notes": ["The highest energy at which K 3p holds most of the states is −11.62 eV, and the next band begins 4.30 eV above that.", "The remaining notes are on the crystal's structure and ground state.", "The electrons with a U may settle in several states, and this is the lowest that a search found in this cell."]}, "run_times": {"this_property": ["r²SCAN+U single point with density of states (16 atoms, 100 k-points, 968-point k-mesh for the density of states, spin-polarised): 2.0 min on 16 vCPUs (Intel Xeon)."]}}